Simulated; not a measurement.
{"formula": "NaLi2AcBi2", "space_group": "P-3m1", "property": "relaxed structure and formation energy", "method": {"name": "r²SCAN+rVV10", "program": "our DFT code", "known_error": "On compounds with a large volume per atom in our tests, it missed measured formation enthalpies by 0.06 eV per atom and volumes by 1.7% on average."}, "notes": ["A learned potential took the relaxation's first steps, and DFT finished it. No distortion of lower symmetry was looked for, except any that an order of spins or orbitals brings, so the crystal may be unstable against one.", "The values with spin–orbit coupling rest on a further run, with no atom moved. All the others leave it out. In our tests on six compounds, our DFT code and VASP differed by 0.01 eV per atom on average in the coupling's effect on the formation energy.", "The hull is built from a list of measured and predicted phases of these elements, in the same method. Most of those were relaxed by a learned potential and then loosely by DFT, which in a few left the potential's cell as it was.", "Without spin–orbit coupling, which lowers free atoms of Tl, Pb, Bi and Po, the cohesive energy is too high.", "The formation energy is relative to bcc Na, bcc Li, fcc Ac and rhombohedral Bi.", "Our list of phases has no other structure of this formula, so none was compared.", "Actinium has no stable isotope, so this crystal is radioactive.", "Without spin–orbit coupling, the gap in r²SCAN+rVV10 of a compound of Pb, Bi or Po can be far wider than the real one, as it is in PbTe and Bi₂Te₃.", "With spin–orbit coupling a gap in r²SCAN+rVV10 is usually too narrow, so it needn't be nearer the real one than the gap without."], "caution": "Some of these results are doubtful; see the notes after them.", "values": {"formation_energy_eV_per_atom": -0.865, "energy_above_hull_meV_per_atom": 0, "cohesive_energy_eV_per_atom": 3.08, "band_gap_eV": 0.61, "gap_is_direct": false, "least_direct_gap_eV": 1.22, "density_g_per_cm3": 6.99, "volume_Å3_per_atom": 27.0, "magnetic_order": "none", "formation_energy_with_spin_orbit_eV_per_atom": -0.846, "band_gap_with_spin_orbit_eV": 0.1, "least_direct_gap_with_spin_orbit_eV": 0.76, "dimensions_of_bonding": 3, "is_polar": false, "nearest_neighbours_Å": {"Li–Bi": 2.91, "Na–Li": 3.04, "Ac–Bi": 3.47}, "neighbours": {"Na": "6 Li at 3.04 Å, 6 Bi at 3.40 Å and 2 Ac at 3.95 Å", "Li": "4 Bi (3 at 2.91 and 1 at 3.09 Å), 3 Na at 3.04 Å, 3 Li at 3.65 Å and 3 Ac at 3.95 Å", "Ac": "6 Bi at 3.47 Å, 2 Na at 3.95 Å and 6 Li at 3.95 Å", "Bi": "4 Li (3 at 2.91 and 1 at 3.09 Å), 3 Na at 3.40 Å and 3 Ac at 3.47 Å"}, "lowest_mixture_of_other_formulas": null, "energy_above_that_mixture_meV_per_atom": null}, "structure": {"cell": {"a": 4.863, "c": 7.909}, "sites": [["Na", "1a", 0, 0, 0], ["Li", "2d", "1/3", "2/3", 0.1479], ["Ac", "1b", 0, 0, 0.5], ["Bi", "2d", "1/3", "2/3", 0.7576]], "relaxed_in": "r²SCAN+rVV10", "before_relaxation": {"source": "a calculated one from the Alexandria database", "space_group": "P-3m1", "cell": {"a": 4.91, "c": 7.965}, "sites": [["Na", "1a", 0, 0, 0], ["Li", "2d", "1/3", "2/3", 0.1512], ["Ac", "1b", 0, 0, 0.5], ["Bi", "2d", "1/3", "2/3", 0.7558]]}}, "notes_on_the_results": {"notes": ["With a gap as narrow as this crystal's, r²SCAN+rVV10 can put the wrong valley lowest, as it does in Ge.", "The relaxed crystal is itself among the listed phases, one from Alexandria.", "No moments survive from a start with parallel spins.", "The band gap is indirect, from Γ to L. The least direct gap lies at L."]}, "run_times": {"relaxation_and_ground_state": ["The learned potential PET-MAD, first guess at the structure, which DFT may not use (6 atoms): 12 s on 4 vCPUs (AMD EPYC).", "Our DFT code, r²SCAN+rVV10 single point, 3 runs (6 atoms): from 10 s (288 k-points) to 16 s (100 k-points) on 4 vCPUs, summing to 39 s.", "Our DFT code, r²SCAN+rVV10 relaxation (6 atoms, 144 k-points, 6 steps): 38 s on 4 vCPUs (AMD EPYC).", "Our DFT code, r²SCAN+rVV10 single point with band energies, 2 runs (6 atoms, 196 k-points): 11 s (bands at 27 k-points) and 15 s (bands at 125 k-points) on 4 vCPUs (AMD EPYC).", "Our DFT code, r²SCAN+rVV10+SOC single point with band energies, 2 runs (6 atoms, 100 k-points): 18 s (bands at 10 k-points) and 28 s (with a search for the band edges over many further k-points) on 16 vCPUs.", "Together these used 20 vCPU-minutes."]}}